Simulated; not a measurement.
{"step": "CH3CH2C* → CH3CHC* + H*", "face": "tetragonal MoSi₂(112)", "about": "Part of a network of reactions for the thermal atomic layer deposition of MoSi2 on itself. The slab was cut from the crystal at rev-vdW-DF2's lattice (a = 3.215, c = 7.867 Å), and is 8.3 Å thick, with its lowest 57% of atoms held and Si outermost. In rev-vdW-DF2 it had the lowest surface energy of 19 endings of 9 low-index faces that aren't polar, each in its smallest cell, at chemical potentials midway between those of the film's equilibria with its two neighbouring solids. In rev-vdW-DF2's tests of this slab with Cl, CO and an adatom, a finer k-mesh than the energies' moved an energy of adsorption by up to 0.02 eV (1.8%), a wider cell (where the site was the same) by 0.03 eV (2.3%), and more held layers by 0.09 eV (7.4%), where the percentages are of those energies' mean size. Its outer atoms shift off their symmetric places, in patterns that lie within 0.02 eV a cell of one another. The film is taken to be this form of the crystal, though it may grow in another, or be amorphous.", "method": "Plane-wave PAW DFT in our DFT code. rev-vdW-DF2 made the structures and vibrations, from starts that learned potentials proposed, and r²SCAN+rVV10, optB88-vdW and RPBE are single points on those structures. optB88-vdW is close kin to rev-vdW-DF2, so their agreement shows little, and RPBE has no dispersion, so it binds large fragments too weakly. A star marks what is adsorbed. Each fragment is alone in its cell on a clean face, where a film that grows is crowded and rough. Energies are electronic, with no zero-point energy unless they say so. The slab is Mo24Si60, with its lowest 48 atoms held, in a cell of 1.24 nm² by 25 Å, with a dipole correction. Its k-mesh is 2×2 shifted for structures and 3×3 for energies, which are extrapolated from a Gaussian smearing of 0.2 eV. Each energy had a search for lower electronic states. rev-vdW-DF2's also tested for a magnet, and the other methods have spin only where it found one. Wavenumbers are with the slab held still, so by the reduced mass the stretch of a bond to one of its atoms is too low, by up to about half where that atom is much the lighter. Reactants and products are each at their lowest found, and apart, from runs that aren't among those timed here. Atoms count as bonded within 1.22 times the sum of their covalent radii plus 0.1 Å, and hollows of different stacking aren't told apart.", "search": "The learned potential PET-MAD began 18 scans and 40 guesses with the bonds half made, and refined the lowest, which it also tried at 24 other places. Another learned potential climbed from 32 copies of the lowest tops. DFT tried 3 of the lowest paths, and a lower one may exist. Moves between sites and conformers are taken to be faster than the step. One calculator jumped between all these structures, which is the likely cause of any warning on its trajectory's energy.", "known_errors": ["Against 15 barriers of small molecules on Ru, Rh, Ir and NiAl, derived from measurements (three are those of functionals that match molecular beams, one of them RPBE), the mean absolute error was 0.41 eV (46% of the mean size) in rev-vdW-DF2, 0.50 (55%) in r²SCAN+rVV10, 0.35 (39%) in optB88-vdW and 0.16 (18%) in RPBE. On average rev-vdW-DF2 put the 7 from the gas 0.56 eV (77%) too low, the 5 splittings on the surface 0.29 eV (31%) too low and the 3 recombinations 0.28 eV (22%) too high. In rev-vdW-DF2, 29 differences between them of over 0.2 eV (0.87 on average) were 58% off, and 86% had the right sign. So rev-vdW-DF2 missed our pass mark (0.2 eV and 25%, with differences under 50% off and 85% right in sign). RPBE met it. Trends between faces are barely tested. No measured case had a halogen, a precursor or a large ligand, or was on Mo or a silicide.", "A random 162 steps were searched again on PET-MAD alone, about three times as hard and from another seed. In rev-vdW-DF2 its top was over 0.1 eV lower (about 14% of a typical barrier) in 24, and that much higher in 11. Only 10 of the lower ones were converged saddles that lead to the products, and those were at most 0.5 eV lower.", "As a test of the program alone, VASP made r²SCAN+rVV10 single points on the same structures for 1099 steps of smaller fragments without spin. Its barriers differed from our DFT code's by a mean 0.004 eV (0.6% of their mean size), and by at most 0.03."], "outcome": "The top is a saddle that was converged on DFT's forces, with a negative curvature along its mode. DFT relaxations from its two sides gave the structures before and after it. Those could stop at 0.05 eV/Å, so either may be a shelf and no true minimum.", "top_above_the_reactants_eV": {"rev-vdW-DF2": 1.14, "r²SCAN+rVV10": 1.22, "optB88-vdW": 1.16, "RPBE": 1.23, "range": "0.09 eV, 8% of their mean size (0.08 eV without RPBE)"}, "reaction_energy_eV": {"rev-vdW-DF2": 0.12, "r²SCAN+rVV10": 0.07, "optB88-vdW": 0.13, "RPBE": 0.25, "range": "0.18 eV, 126% of their mean size (0.06 eV without RPBE)", "signs": "agree"}, "rates": {"about": "By transition-state theory, at kT/h over the highest in free energy of the top and the two sides, with no tunnelling, diffusion or count of equivalent paths. Where two fragments meet, a constant is per site, and is to be multiplied by both coverages. The adsorbate's atoms vibrate harmonically on a rigid slab, with imaginary modes and those under 50 cm⁻¹ raised to that, which understates the entropy of what is loosely bound.", "°C": [200, 300, 400], "forward": {"rev-vdW-DF2_zero_point_change_to_the_top_eV": -0.18, "rev-vdW-DF2_prefactor_over_the_top_at_300_°C_per_s": "4.4e+12", "log10_rate_constant_per_s": {"rev-vdW-DF2": [2.4, 4.2, 5.5], "r²SCAN+rVV10": [1.5, 3.5, 5.0], "optB88-vdW": [2.2, 4.1, 5.4], "RPBE": [1.4, 3.5, 4.9], "range": [1.0, 0.7, 0.6], "range_without_RPBE": [0.9, 0.7, 0.5]}}, "backward": {"rev-vdW-DF2_zero_point_change_to_the_top_eV": -0.07, "rev-vdW-DF2_prefactor_over_the_top_at_300_°C_per_s": "1.3e+13", "log10_rate_constant_per_s": {"rev-vdW-DF2": [2.9, 4.7, 6.0], "r²SCAN+rVV10": [1.6, 3.6, 5.1], "optB88-vdW": [2.8, 4.6, 5.9], "RPBE": [3.4, 5.2, 6.4], "range": [1.8, 1.6, 1.3], "range_without_RPBE": [1.3, 1.1, 0.9]}}}, "in_rev-vdW-DF2": {"apart": {"CH3CH2C*": "C to 1 Mo and 2 Si", "CH3CHC*": "C to 1 Mo and 2 Si; C to 1 Mo", "H*": "H to 1 Si"}, "along_the_path": {"before": {"eV_against_the_top_on_the_structures_mesh": -1.13, "parting_C2–H3_Å": 1.1, "bonded": "C to 1 Mo and 2 Si"}, "top": {"eV_against_the_top_on_the_structures_mesh": 0.0, "parting_C2–H3_Å": 1.57, "bonded": "C to 1 Mo and 2 Si; H to 1 Si"}, "after": {"eV_against_the_top_on_the_structures_mesh": -1.03, "parting_C2–H3_Å": 2.74, "bonded": "C to 1 Mo and 2 Si; C to 1 Mo; H to 1 Si"}}, "at_the_top": {"bonds_to_the_slab_Å": {"C1–Si(s)": [1.86, 1.94], "C1–Mo(s)": [2.27], "H3–Si(s)": [1.67]}, "own_bonds_Å": {"C1–C2": 1.43, "C2–H4": 1.1, "C2–C5": 1.5, "C5–H6": 1.11, "C5–H7": 1.1, "C5–H8": 1.1}, "bader_charge_e": -1.74, "bader_charges_e": {"C1": -1.51, "C2": 0.01, "H3": -0.35, "H4": 0.03, "C5": 0.03, "H6": 0.02, "H7": 0.02, "H8": 0.01}, "work_function_eV": {"clean": 4.58, "with_it": 4.17}, "d_band_centre_of_the_bonded_atoms_when_clean_eV": -0.28, "largest_move_of_a_slab_atom_Å": 0.57, "wavenumbers_cm-1": "1181i 80 128 192 263 291 414 461 636 719 916 976 1021 1076 1190 1300 1346 1399 1428 1433 2910 2958 2979 3019", "structure_Å": "C1 0.00 0.00 0.64; C2 -0.45 -0.57 1.88; H3 -1.34 -1.82 1.53; H4 0.29 -1.21 2.39; C5 -1.41 0.14 2.78; H6 -0.91 1.00 3.25; H7 -2.27 0.54 2.21; H8 -1.78 -0.52 3.58; Mo(s) 0.09 -1.30 -1.22; Si(s) -0.88 1.26 -0.41; Si(s) 1.86 0.15 0.10; Si(s) -1.71 -2.56 0.08"}}, "doubts": ["Some of these results are doubtful; see the notes after them."], "notes_on_the_results": {"doubts": ["CH3CHC* moves distant atoms of the slab by up to 0.44 Å, so its energy may include a change of the face itself."]}, "run_times": ["a search for a fragment's poses with the learned potential PET-MAD (92 atoms): 544 s on 16 vCPUs (AMD EPYC).", "a search for a step's saddles with the learned potential PET-MAD (92 atoms): 660 s on 16 vCPUs (AMD EPYC).", "rev-vdW-DF2 search for a saddle and its ends in our DFT code, with the learned potential PET-MAD choosing the steps (92 atoms): 1,254 s on 16 vCPUs (AMD EPYC).", "rev-vdW-DF2 relaxation of a slab in our DFT code (84 atoms): 23 s on 16 vCPUs (AMD EPYC).", "rev-vdW-DF2 single point on a slab in our DFT code, with a search for lower electronic states, 3 runs (84 to 92 atoms): 16 to 338 s each on 16 vCPUs (AMD EPYC).", "r²SCAN+rVV10 single point on a slab in our DFT code, with a search for lower electronic states, 2 runs (84 to 92 atoms): 92 to 182 s each on 16 vCPUs (AMD EPYC).", "optB88-vdW single point on a slab in our DFT code, with a search for lower electronic states, 2 runs (84 to 92 atoms): 29 to 57 s each on 16 vCPUs (AMD EPYC).", "RPBE single point on a slab in our DFT code, with a search for lower electronic states, 2 runs (84 to 92 atoms): 41 s each on 16 vCPUs (AMD EPYC).", "searches for saddles and their ends with a learned potential, and not DFT (92 atoms): 37 s on one shared H100.", "rev-vdW-DF2 force constants of an adsorbate by finite differences in our DFT code, 2 runs (92 atoms): 339 to 536 s each on 16 vCPUs (AMD EPYC)."]}